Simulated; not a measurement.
{"property": "binding of a point defect to a dislocation", "host": "Si", "host_structure": "diamond-cubic", "dislocation": "perfect 60° dislocation", "burgers_vector": "1/2⟨110⟩, 3.85 Å long", "line": "⟨110⟩", "glide_plane": "{111}", "form": "glide set, with a 5/7 ring and its core atoms paired along the line (rings as seen along the line)", "defect": "interstitial Mn", "series": ["Interstitials at the perfect 60° dislocation (glide set) in Si, by defect", "Interstitial Mn at the dislocations of Si, by dislocation", "Interstitial Mn at the perfect 60° dislocation (glide set) in diamond-cubic elements, by host"], "definition": "The defect's energy in the perfect crystal less that at its best place found at the core, each over the same cell without it, so that a positive value means attraction. The defect is defined by the atoms added and removed, and may take any shape. The main value has the Fermi level at the middle of each method's own gap, and on each side the charge that HSE06 makes stable there, among those found. The cores' own bands keep their filling.", "cell": "A periodic cell of 576 atoms, 15.4 Å long along the line, has two straight dislocations of opposite sign. Each lies 18 Å from the nearest other, and the cell was strained to cancel its mean stress, except along the line. They were begun undissociated, and the cell is too small for widely split partials. One dislocation takes the defect.", "method": "Plane-wave PAW DFT in our DFT code, at 0 K, with no vibrations or spin–orbit coupling. Every run has a cutoff of 330 eV (the middle of its fade, and below the program's default for many elements) and Gaussian smearing of 0.01 eV. r²SCAN relaxed the structures, at its own lattice. The values in HSE06 and a dielectric-dependent r²SCAN hybrid (8.5% exact exchange, which is 1/ε∞ in r²SCAN) are single points on those. Each supercell's energy follows our DFT code's search for lower electronic states, magnetic ones included. The reference is a perfect supercell of 576 atoms with the same length along the line. Forces are under 0.02 eV/Å, at the k-point (¼, ¼, ¼). Charged cells have Kumagai and Oba's correction, with r²SCAN's static permittivity (a mean of 11.7), and the two cells are aligned by the potential at the atoms farthest from the cores. A charge counts only where our own test finds its carriers bound to the defect, and not spread through the cell or along a core. A carrier that only a hybrid's own relaxation would trap is missed.", "search": "At the core the learned potential PET-OMat made 96 relaxations, from unlike hollows and other places and from random leaps. At each charge of the main search another learned potential relaxed 76 starts. In 120 more in all, the interstitial had changed places with a near atom. DFT relaxed 18 structures: the lowest of those, and at other charges its own lowest. The perfect crystal was searched likewise, with 3 in DFT.", "known_errors": "This kind of calculation missed its small check against measurements. In Si, r²SCAN binds neutral O 44% and neutral B 90% more strongly than measured, and neutral Au 53% more weakly, though measurements average over sites. A weaker check of sites, mostly against images of nitride alloys, passed with 9 of 10: in eight cases in GaN, AlN and diamond (four from one experiment) r²SCAN puts the solute on the observed side of the core, as its size alone would, and in GaN it picks the dislocation that gathers more Al, but not the one that gathers more Mg. Binding energies in other hosts, and the charge levels, are unchecked. In 15 repeats, a cell with 1.8 times the atoms changed r²SCAN's binding by 0.025 eV (3%) on average, and by up to 0.08 eV (20%) for a charged dopant in GaAs. In 5, a longer line changed it by 0.016 eV (1%) on average. In 29 random cases, two searches from different seeds, one twice as wide and neither with exchanges of atoms, gave main values within 0.05 eV in 25. For a vacancy and an interstitial in SiC they differed by 0.6 and 0.7 eV (19 and 66%). In 6 cases the energy at some charge differed by over 0.1 eV, so the other charges and the levels are less sure. On 67 bindings in 14 semiconductors, r²SCAN in VASP differed by 0.024 eV (2%) on average, and at most by 0.18 eV (43%), for Cu in InP. That leaves out five in which VASP ended in another spin state, and those in which it gave no value. In 58 tests of r²SCAN, PBEsol and RPBE on small cells, these settings gave forces within 0.5% of those at 600 eV with the default cores.", "doubts": ["Some of these results are doubtful; see the notes after them."], "charge": {"at_the_core": 1, "in_the_perfect_crystal": 1}, "binding_energy_eV": {"r²SCAN": 0.59, "HSE06": 0.76, "dielectric-dependent r²SCAN hybrid": 0.71}, "agreement": "All find attraction. They span 0.17 eV, or 25% of their mean size.", "by_charge": {"+3": {"r²SCAN at the core": "leaves holes in a band", "r²SCAN in the perfect crystal": "not calculated"}, "+2": {"r²SCAN at the core": "9 Si at 2.60–3.15 Å, 5.0 μB, and metastable, as freeing carriers to a band gains 0.08 eV", "r²SCAN in the perfect crystal": "10 Si at 2.46–2.77 Å, 5.0 μB"}, "+1": {"r²SCAN at the core": "6 Si at 2.40–2.74 Å, 4.0 μB", "r²SCAN in the perfect crystal": "10 Si at 2.42–2.80 Å, 4.0 μB", "binding_eV": {"r²SCAN": 0.59, "HSE06": 0.76}}, "0": {"r²SCAN at the core": "leaves electrons in a band", "r²SCAN in the perfect crystal": "10 Si at 2.41–2.79 Å, 3.0 μB"}, "−1": {"r²SCAN at the core": "leaves electrons in a band", "r²SCAN in the perfect crystal": "not calculated"}}, "charge_levels": {"about": "Transitions between the charges that count, in eV above the perfect crystal's valence edge, so with no shallow, hydrogen-like ones. HSE06 has only the charges that r²SCAN makes stable in or near its gap, at the core or in the crystal. The core's are given only within the window in which the clean core stays neutral, as judged by the clean array's bands and by opening a bond to trap two carriers.", "r²SCAN": {"crystal's_gap": 0.77, "in_the_perfect_crystal": {"+2/+1": 0.04, "+1/0": 0.47}, "window": [0.21, 0.34], "at_the_core": "none found", "binding_eV_with_the_Fermi_level_at_the_window's_ends": [0.59, 0.59]}, "HSE06": {"crystal's_gap": 1.15, "in_the_perfect_crystal": {"+2/+1": 0.4, "+1/0": 0.99}, "window": [0.23, 0.73], "at_the_core": {"+2/+1": 0.3}, "binding_eV_with_the_Fermi_level_at_the_window's_ends": [0.66, 0.76]}}, "by_place": {"about": "r²SCAN's binding at each unlike place that it relaxed, with the charge +1 there and in the perfect crystal.", "columns": ["x from the core's middle (Å)", "y", "the clean site's volume (% over the crystal's)", "nearest atoms", "binding (eV)"], "rows": [[0.3, -1.6, 3.6, "6 Si at 2.40–2.74 Å", 0.59], [0.5, -2.2, 6.7, "6 Si at 2.43–2.82 Å", 0.57], [3.9, 0.8, -0.6, "9 Si at 2.38–2.82 Å", 0.47], [0.1, -1.6, 7.6, "7 Si at 2.45–2.96 Å", 0.46], [-1.2, 0.4, 2.4, "7 Si at 2.44–3.02 Å", 0.44], [-0.8, 0.5, 2.8, "9 Si at 2.67–3.33 Å, with 6 μB, for 4 in the crystal", 0.3], [-0.4, -0.9, 6.6, "11 Si at 2.71–3.35 Å, with 6 μB, for 4 in the crystal", 0.29], [-3.0, -2.4, 4.1, "9 Si at 2.37–2.91 Å", 0.19]]}, "structures_in_r²SCAN": {"about": "Of the main states. Atoms are given in Å from the guest, with z along the line, and at the core y normal to {111}. The crystal's nearest neighbours are 2.36 Å apart. An interstitial's clean site is the six nearest atoms of the clean cell. A Löwdin charge depends on its basis, and suits only a comparison of the two places.", "clean_core": {"period_ang": 7.7, "in_7.70_ang_of_line": {"rings_of_3_4_5_or_7_atoms": {"5": 5, "7": 6}, "atoms_without_their_four_usual_neighbours": {}}, "shortest_and_longest_bonds_ang": {"Si–Si": [2.28, 2.54]}, "least_and_greatest_bond_angle_deg": [91, 138]}, "at_the_core": {"ang_from_the_core's_middle": 1.7, "side": "away from the extra half-plane (stretched)", "clean_site's_Voronoi_volume_percent_over_the_crystal's": 3.6, "electron's_potential_energy_at_the_clean_site_over_the_far_atoms'_eV": -0.09, "nearest_atoms": "6 Si at 2.40–2.74 Å", "host_atoms_that_moved_over_0.3_bonds": 0, "Lowdin_charge_e": 0.92, "moment_added_to_the_cell_muB": 4.0, "guest's_Hirshfeld_moment_muB": 3.8, "charge_correction_eV": 0.06, "atoms": ["Mn 0.00 0.00 0.00", "Si 1.95 -1.30 0.52", "Si -1.16 -2.12 0.19", "Si -0.90 2.13 -1.20", "Si -0.91 2.12 1.32", "Si 2.46 1.01 0.59", "Si 1.44 1.91 -1.35", "Si -2.33 -1.41 -1.79", "Si 1.27 1.96 2.39", "Si -2.29 -1.38 2.12", "Si -2.77 0.94 -1.92", "Si -2.82 0.95 1.88", "Si 2.76 -2.22 -1.49", "Si 1.54 -1.38 -3.38", "Si 2.11 0.95 -3.38"]}, "in_the_perfect_crystal": {"nearest_atoms": "10 Si at 2.42–2.80 Å", "host_atoms_that_moved_over_0.3_bonds": 0, "Lowdin_charge_e": 0.8, "moment_added_to_the_cell_muB": 4.0, "guest's_Hirshfeld_moment_muB": 3.27, "charge_correction_eV": 0.07, "atoms": ["Mn 0.00 0.00 0.00", "Si -1.14 0.81 1.98", "Si 2.30 0.85 0.06", "Si -1.20 0.85 -1.96", "Si -0.03 -2.45 0.06", "Si 1.10 1.57 -1.90", "Si -1.12 -1.56 -1.90", "Si 2.20 -1.56 0.02", "Si -2.28 1.61 0.01", "Si -1.15 -1.61 1.98", "Si 1.13 1.62 1.98"]}}, "notes_on_the_results": {"doubts": ["In r²SCAN the clean cell would itself take up charge at that Fermi level, so the neutral line isn't the true reference there."]}, "run_times": ["r²SCAN relaxation of the host alone in the dipole's cell, with a search for lower electronic states, in our DFT code (576 atoms): 521 s on 32 vCPUs (Intel Xeon).", "a search of a defect's sites and shapes, with the learned potential PET-OMat, 2 runs (576 atoms): 254 to 326 s each on 16 vCPUs (AMD EPYC).", "r²SCAN relaxation of the defect in the dipole's cell, with a search for lower electronic states, in our DFT code, 18 runs (577 atoms): 43 to 72 s each on one H100.", "relaxations with a learned potential, and not DFT, 15 runs (577 atoms): 2 to 26 s each on one shared H100.", "HSE06 single point of the defect in the dipole's cell, with a search for lower electronic states, in our DFT code, 3 runs (577 atoms): 95 to 137 s each on one H100.", "HSE06 single point of the host alone in the dipole's cell, with a search for lower electronic states, in our DFT code (576 atoms): 46 s on one H200.", "r²SCAN relaxation of carriers that the clean core traps, in the dipole's cell, with a search for lower electronic states, in our DFT code, 2 runs (576 atoms): 480 to 506 s each on 32 vCPUs (AMD EPYC).", "dielectric-dependent r²SCAN hybrid single point of the defect in the dipole's cell, with a search for lower electronic states, in our DFT code (577 atoms): 78 s on one H100.", "dielectric-dependent r²SCAN hybrid single point of the host alone in the dipole's cell, with a search for lower electronic states, in our DFT code (576 atoms): 60 s on one H200.", "r²SCAN relaxation of the host alone in the perfect supercell, with a search for lower electronic states, in our DFT code (576 atoms): 321 s on 32 vCPUs (AMD EPYC).", "r²SCAN relaxation of the defect in the perfect supercell, with a search for lower electronic states, in our DFT code, 3 runs (577 atoms): 62 to 88 s each on one H100.", "HSE06 single point of the defect in the perfect supercell, with a search for lower electronic states, in our DFT code, 3 runs (577 atoms): 109 to 191 s each on one H100.", "HSE06 single point of the host alone in the perfect supercell, with a search for lower electronic states, in our DFT code (576 atoms): 47 s on one H100.", "dielectric-dependent r²SCAN hybrid single point of the defect in the perfect supercell, with a search for lower electronic states, in our DFT code (577 atoms): 173 s on one H100.", "dielectric-dependent r²SCAN hybrid single point of the host alone in the perfect supercell, with a search for lower electronic states, in our DFT code (576 atoms): 56 s on one H200."]}